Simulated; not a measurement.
{"formula": "IrSF", "space_group": "R3m", "property": "lattice thermal conductivity", "of": {"temperature_K": 300}, "method": {"name": "the phonons' Boltzmann equation with three-phonon, four-phonon and isotope scattering, and wave-like tunnelling between branches, on forces from r²SCAN+rVV10", "program": "The DFT code, phono3py 4.13 and FourPhonon 1.3, with our own scripts for the force constants", "known_error": "In our test of r²SCAN+rVV10 near 300 K on 14 crystals of layers or chains, and none of molecules, it was typically a factor of 1.4 from the measured value, and mostly too high."}, "notes": ["The conductivity is a mean over directions, for the perfect lattice as it is at 0 K, whether or not that survives to this temperature.", "The force constants were fitted to the forces in 128 randomly displaced supercells, with Born charges found by perturbation theory with r²SCAN.", "Across weak bonds the value is the least sure: in three layered crystals, other random supercells moved it by 11 to 24%, and the ratio of the best direction to the worst by up to 37%.", "The strongest bonds set the cubic forces' share, which says little of a loosely held atom.", "The carriers' medians are weighted by the heat that each mode carries, and that of the free path needn't be the product of the other two. These medians follow whichever modes still carry the heat, so more scattering can raise them.", "The carriers' speed along a direction is only its part that way, and the figures that name no direction are of the mean.", "Branches are counted from the lowest at each wavevector.", "The phonons' mesh has 5,415 wavevectors, and a listed mode's share of the heat is that of all its equivalent wavevectors together. The modes nearest Γ also stand for the longer waves that the mesh misses, so their shares, and those of the lowest frequencies, depend on the mesh.", "The grains' walls are taken to scatter every phonon. The values by axis within one grain include tunnelling.", "The crystal is taken as perfectly ordered, and any mixing of its elements on one kind of site, as in a solid solution, would usually lower the conductivity, and greatly if their masses differ widely.", "Wavevectors q are in the reciprocal axes of the conventional cell.", "The values leave out spin–orbit coupling.", "The remaining notes are on the crystal's structure and ground state.", "In our tests on compounds of Rh, Ir, Pd, Pt or Au with oxygen or a halogen, the gap in r²SCAN+rVV10 was typically 30 to 50% narrower than HSE06's, which may itself be too wide.", "With spin–orbit coupling a gap in r²SCAN+rVV10 is usually too narrow, so it needn't be nearer the real one than the gap without."], "caution": "Some of these results are doubtful; see the notes after them.", "structure": {"cell": {"a": 3.341, "c": 14.657}, "sites": [["Ir", "3a", 0, 0, 0], ["S", "3a", 0, 0, 0.2557], ["F", "3a", 0, 0, 0.7481]], "relaxed_in": "r²SCAN+rVV10", "starting_structure": "a calculated one from the Alexandria database"}, "values": {"conductivity_W_per_m_K": 32, "conductivity_by_axis_W_per_m_K": {"a": 46, "b": 46, "c": 2.6}, "isotopically_pure_conductivity_W_per_m_K": 32, "conductivity_in_100_nm_grains_W_per_m_K": 15, "conductivity_by_axis_within_one_100_nm_grain_W_per_m_K": {"a": 21, "b": 21, "c": 1.1}, "frequency_below_which_heat_is_carried_in_100_nm_grains_cm-1": {"50%": 80, "90%": 138}, "percent_of_heat_by_the_lowest_three_branches_in_100_nm_grains": 96, "lattice_thermal_diffusivity_mm2_per_s": 14, "isochoric_heat_capacity_MJ_per_m3_K": 2.26, "heat_carriers": {"median_free_path_nm": 100, "median_speed_km_per_s": 2.9, "median_lifetime_ps": 33, "percent_of_heat_capacity_that_carries_half_the_heat": 2.5}, "heat_carriers_along_the_best_direction": {"median_speed_km_per_s": 2.5, "median_lifetime_ps": 31, "percent_of_heat_capacity_that_carries_half_the_heat": 1.6}, "heat_carriers_along_the_worst_direction": {"median_speed_km_per_s": 0.96, "median_lifetime_ps": 56, "percent_of_heat_capacity_that_carries_half_the_heat": 0.37}, "frequency_below_which_heat_is_carried_cm-1": {"50%": 58, "90%": 125}, "percent_of_heat_by_frequency_cm-1": {"0 to 20": 5, "20 to 40": 28, "40 to 60": 19, "60 to 80": 16, "80 to 100": 11, "100 to 120": 10, "120 to 140": 7, "over 140": 5}, "percent_of_heat_by_branch": {"1": 21, "2": 37, "3": 40, "4": 0, "5": 1, "6": 0, "7 to 9": 1}, "modes_that_carry_the_most_heat": [{"branch": 3, "at": "q = (1/19, 0, 0)", "equivalent_wavevectors": 6, "frequency_cm-1": 29, "speed_km_per_s": 4.8, "lifetime_ps": 310, "percent_of_heat": 5.1}, {"branch": 3, "at": "q = (0, 1/19, 1/5)", "equivalent_wavevectors": 6, "frequency_cm-1": 29, "speed_km_per_s": 4.4, "lifetime_ps": 330, "percent_of_heat": 3.6}, {"branch": 3, "at": "q = (1/19, 0, 1/5)", "equivalent_wavevectors": 6, "frequency_cm-1": 34, "speed_km_per_s": 4.6, "lifetime_ps": 200, "percent_of_heat": 2.4}, {"branch": 2, "at": "q = (1/19, 0, 0)", "equivalent_wavevectors": 6, "frequency_cm-1": 16, "speed_km_per_s": 2.7, "lifetime_ps": 300, "percent_of_heat": 1.6}, {"branch": 2, "at": "q = (1/19, 0, 1/5)", "equivalent_wavevectors": 6, "frequency_cm-1": 17, "speed_km_per_s": 2.6, "lifetime_ps": 370, "percent_of_heat": 1.4}, {"branch": 3, "at": "q = (1/19, 1/19, 1/5)", "equivalent_wavevectors": 12, "frequency_cm-1": 50, "speed_km_per_s": 4.6, "lifetime_ps": 72, "percent_of_heat": 1.4}, {"branch": 2, "at": "q = (1/19, 1/19, 1/5)", "equivalent_wavevectors": 12, "frequency_cm-1": 32, "speed_km_per_s": 2.9, "lifetime_ps": 160, "percent_of_heat": 1.2}, {"branch": 3, "at": "q = (1/19, 0, 2/5)", "equivalent_wavevectors": 6, "frequency_cm-1": 38, "speed_km_per_s": 4.5, "lifetime_ps": 130, "percent_of_heat": 1.2}], "heat_capacity_weighted_anharmonic_linewidth_percent_of_frequency": 1.2, "cubic_forces_at_classical_thermal_displacements_percent_of_harmonic": 14, "four_phonon_percent_of_heat_carrying_phonons_scattering": 6, "tunnelling_percent_of_conductivity": 0}, "ground_state": {"method": "r²SCAN+rVV10", "program": "dft", "energy_above_hull_meV_per_atom": 31, "magnetic_order": "none"}, "notes_on_the_results": {"notes": ["The conductivity would be 10% higher without four-phonon scattering, and 15% lower in the relaxation-time approximation.", "Our own correction for the longest sound waves, which phono3py's mesh samples poorly, gives 7% of the conductivity.", "By the fitted force constants, the lowest optical mode at Γ is 238 cm⁻¹, moving the atoms mostly perpendicular to c, with 91% of its kinetic energy on F; and the lowest mode of the waves that double the cell, at q = (0, 0, 3/2), is 26 cm⁻¹, moving the atoms mostly perpendicular to c, with 80% of its kinetic energy on Ir and 13% on S. Under 40 cm⁻¹ the fit can be off by tens of cm⁻¹, and can hide a weak instability. A mode can be low because its atoms are heavy, so these shares needn't show which atom is held most loosely.", "A separate calculation of its harmonic spectrum, by frozen waves, found no imaginary mode at its own wavevectors."]}, "run_times": {"this_property": ["Drawing of randomly displaced supercells: 2 s on 4 vCPUs (AMD EPYC).", "r²SCAN+rVV10 single point, 30 runs: from 7 s (30 atoms, 18 k-points) to 14 s (30 atoms, 36 k-points) on 16 vCPUs (AMD EPYC), summing to 4.5 min.", "r²SCAN+rVV10 single point, 102 runs: from 8 s (18 atoms, 20 k-points) to 21 s (27 atoms, 16 k-points) on 4 vCPUs (AMD EPYC), summing to 25 min.", "r²SCAN DFPT permittivity and Born charges with their ground state (3 atoms, 320 k-points, further k-points of its own for the field's response): 12 s on 4 vCPUs (AMD EPYC).", "phono3py and FourPhonon, phonon Boltzmann transport with three-phonon scattering and randomly sampled four-phonon processes, after a fit of force constants to given forces (3 atoms, 5,415 three-phonon q-points): 4.1 min on 16 vCPUs (AMD EPYC).", "Together these used 4.0 vCPU-hours."]}}